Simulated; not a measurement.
{"material": "amorphous SiO₂/largely crystalline HfO₂ with an oxide layer of 50% La and 50% Li", "family": "dipole layers between amorphous silica and largely crystalline hafnia", "design": {"dopant": "La", "codopant": "Li", "share": 50}, "added_cations_1e14_per_cm2": {"La": 3.63, "Li": 3.63}, "method": "Learned potentials made this structure. NEP89 quenched the two films, and PET-MAD relaxed them, and then, with every mass set to 25 u, melted the middle of the stack at 5000 K, held it at 3200 K for 4.5 ps, cooled it to 1400 K in 9 ps and then to 100 K, and relaxed it. r²SCAN at 500 eV (PAW, Γ point, dipole correction) then relaxed it for up to 12 steps, towards 0.12 eV/Å. Atoms tagged 0 stayed where the potentials put them, and those tagged 2 moved as one body. The undoped stacks' and crystalline oxides' values were calculated beforehand in the DFT code, with the same PAW files. A threshold shift is the vacuum step of a blank, which is the same stack with a layer of HfO₂, less this stack's.", "check_against_measurements": "This method missed its check: for six elements, differences between mean shifts were 0.32 V off, where 0.25 was allowed and predicting no change gives 0.44. That supports a large change's direction, and not its size. The other quantities are unchecked. No measured shift was compared for Li.", "limits": "There is no silicon channel, gate metal or fixed charge, and the layer was put at the interface by hand. The potentials have no explicit long-range electrostatics. PET-MAD's energies favour large dipoles more than r²SCAN's do, so it probably exaggerates differences between layers. The slab's free faces can set its gap. The melt's height is fixed by an assumed volume for each oxide, which the added thickness mostly repeats.", "note": "This is one small glass. Its step scatters from glass to glass by 0.6 to 1.2 V, depending on the layer, so only the mean of many is a prediction. A state's shares are as the DFT code divides it among the atoms, and another division would give other shares.", "zero_of_the_shifts": "The blank only adds HfO₂ to HfO₂, which should shift nothing, yet its vacuum step lies 0.26 ± 0.05 V from that of the stack with no layer, for an unknown cause. So the zero of these shifts is unsure by about that much, and those from the blank were mostly more negative than the measured ones.", "threshold_shift_of_all_cells_V": {"mean": -0.989, "standard_error": 0.079, "cells": 128, "mean_from_the_stack_with_no_layer": -0.724}, "r2SCAN": {"vacuum_step_hafnia_less_silica_eV": 0.296, "slab_gap_eV": 3.772, "highest_filled_state_shares": {"O": 0.91, "Si": 0.0, "Hf": 0.01, "Li": 0.01, "La": 0.06}, "lowest_empty_state_shares": {"O": 0.66, "Si": 0.32, "Hf": 0.0, "Li": 0.01, "La": 0.01}, "threshold_shift_V": -2.118, "largest_force_left_eV_per_angstrom": 0.205, "dopants": {"La": {"effective_coordination_number": 4.83, "oxygen_bond_angstrom": 2.37, "share_of_its_oxygens_on_Si": 0.5, "share_of_its_oxygens_on_Hf": 0.56}, "Li": {"effective_coordination_number": 3.43, "oxygen_bond_angstrom": 1.945, "share_of_its_oxygens_on_Si": 0.5, "share_of_its_oxygens_on_Hf": 0.5}}, "Si_O_Si_bridges": 44, "oxygens_on_one_Si": 8, "O_O_bonds": 0}, "structure_from_the_learned_potentials": {"cell_angstrom": [10.5, 10.5, 28.0], "elements": "O O Si O O O O O O Si Si Si Si O O Si O Si O O O Si Si O O Si O O Si O O O O Si O Si Si O O Si O O O O O O O O Si O O O Si O O O O Si Si Si Si O Si Si O O O O O Si O O Hf O O Hf O Hf Hf O O O Hf Hf O O Hf O Hf O Hf O O O Hf O Hf O O O O O Hf O O O O O O O O O O O O O O O O Hf O O Hf Hf O O O Hf O O Hf Hf O O O Hf O O Hf Hf O Hf Hf Hf O O Li Li Li La La La O O O La O Li O O", "tags": "1100100101001000111011101110101010011110011010010110010101100001001110102121212121212111222222121111122122221112111121111112112222112222122121221111111111111111", "positions_angstrom": [[10.169, 2.466, 12.22], [4.206, 8.545, 9.702], [0.344, 5.976, 6.002], [9.718, 9.804, 5.19], [4.381, 2.793, 10.428], [4.152, 6.838, 7.689], [7.251, 0.693, 5.075], [7.889, 0.99, 11.664], [0.529, 8.757, 7.309], [9.618, 8.891, 10.999], [0.458, 9.596, 8.681], [3.5, 6.407, 6.262], [5.404, 5.673, 11.715], [6.832, 5.11, 6.552], [0.654, 3.058, 7.734], [5.507, 4.121, 6.42], [6.91, 10.454, 9.566], [1.124, 6.625, 11.838], [7.901, 5.681, 8.926], [6.113, 8.684, 7.694], [1.11, 2.944, 10.15], [5.229, 3.844, 9.541], [7.8, 4.859, 10.317], [4.323, 5.068, 5.805], [2.356, 7.018, 10.886], [2.831, 8.604, 10.653], [0.904, 5.021, 11.769], [5.189, 3.599, 7.928], [0.377, 2.084, 8.993], [5.562, 2.706, 5.548], [7.064, 5.658, 11.528], [8.28, 10.356, 7.278], [5.064, 2.004, 13.043], [6.818, 10.139, 7.961], [4.544, 0.043, 5.158], [4.778, 7.205, 14.332], [0.172, 3.726, 11.237], [8.06, 8.849, 11.469], [9.584, 9.143, 9.408], [5.759, 1.071, 5.712], [3.595, 9.379, 7.309], [5.013, 6.91, 12.665], [6.833, 3.563, 9.945], [9.48, 6.137, 6.932], [3.637, 6.26, 15.011], [8.721, 3.647, 7.282], [3.735, 7.748, 5.3], [1.675, 9.225, 9.652], [0.486, 8.895, 5.675], [9.459, 1.729, 9.823], [9.261, 4.319, 10.67], [1.92, 6.02, 6.48], [4.563, 8.34, 8.113], [10.231, 10.299, 11.621], [1.916, 9.595, 5.23], [4.948, 5.356, 10.143], [0.292, 7.362, 5.106], [7.02, 10.124, 11.203], [4.134, 2.868, 12.082], [8.717, 0.44, 5.806], [3.476, 9.358, 5.68], [0.119, 4.393, 5.523], [10.071, 3.192, 6.517], [9.47, 1.218, 11.424], [9.642, 1.796, 5.805], [0.574, 0.648, 8.305], [5.774, 9.915, 12.081], [2.748, 9.299, 12.072], [4.818, 4.384, 12.511], [8.234, 5.179, 7.419], [0.353, 0.252, 14.5], [5.866, 0.78, 7.308], [6.784, 5.832, 21.399], [7.116, 3.514, 18.025], [5.035, 6.945, 21.108], [7.76, 7.719, 16.065], [6.783, 4.459, 22.871], [5.176, 4.389, 18.769], [1.537, 3.168, 22.499], [9.004, 6.929, 14.569], [3.286, 4.459, 22.87], [6.819, 0.332, 19.257], [8.535, 8.418, 22.494], [3.352, 1.304, 17.372], [1.538, 9.674, 20.912], [7.066, 8.547, 17.977], [8.528, 4.781, 18.693], [1.304, 5.356, 17.139], [3.284, 5.832, 21.396], [3.284, 9.709, 22.871], [10.285, 0.585, 21.395], [10.285, 4.462, 22.871], [3.285, 2.018, 22.925], [6.785, 7.268, 22.924], [1.492, 9.67, 18.82], [1.536, 4.423, 20.915], [0.081, 7.19, 17.795], [10.328, 5.769, 19.323], [0.143, 4.139, 14.69], [1.982, 2.54, 18.058], [7.558, 9.282, 14.864], [8.533, 4.423, 20.916], [8.535, 3.168, 22.498], [1.231, 7.472, 15.981], [10.285, 2.02, 22.923], [3.284, 7.268, 22.921], [5.035, 1.697, 21.108], [10.285, 7.271, 22.922], [9.95, 3.4, 18.517], [4.622, 5.013, 16.989], [5.18, 0.131, 17.1], [8.533, 9.673, 20.911], [8.53, 0.765, 17.273], [10.378, 0.444, 19.247], [4.843, 2.468, 18.284], [3.363, 0.054, 19.215], [8.534, 6.948, 21.107], [6.723, 5.65, 19.318], [1.969, 7.77, 18.387], [6.715, 1.625, 17.491], [3.258, 5.325, 19.127], [6.424, 2.113, 15.59], [1.29, 4.198, 18.784], [6.785, 0.582, 21.398], [4.309, 8.734, 14.553], [1.947, 10.381, 16.978], [10.284, 9.711, 22.864], [1.536, 8.418, 22.495], [5.035, 9.67, 20.914], [1.536, 1.7, 21.108], [8.666, 9.741, 18.655], [0.191, 6.028, 14.945], [5.036, 4.421, 20.913], [6.786, 2.018, 22.924], [6.786, 9.709, 22.87], [5.036, 8.416, 22.497], [8.879, 6.072, 17.131], [8.535, 1.699, 21.107], [3.285, 0.582, 21.399], [3.156, 6.508, 17.121], [1.535, 6.948, 21.106], [5.274, 9.353, 18.664], [10.284, 5.834, 21.399], [5.036, 3.167, 22.497], [10.202, 8.483, 19.238], [9.428, 8.72, 16.893], [7.845, 7.893, 13.33], [9.262, 10.245, 15.582], [7.546, 1.865, 9.616], [1.302, 2.273, 14.377], [5.687, 0.138, 14.32], [4.99, 3.788, 15.018], [10.297, 7.506, 11.403], [2.615, 2.842, 12.528], [4.456, 7.841, 17.77], [1.882, 9.138, 14.353], [6.209, 6.812, 15.009], [10.147, 1.716, 17.934], [1.241, 6.9, 13.414], [3.456, 2.087, 15.522]]}, "structure_after_r2SCAN": {"cell_angstrom": [10.5, 10.5, 28.0], "elements": "O O Si O O O O O O Si Si Si Si O O Si O Si O O O Si Si O O Si O O Si O O O O Si O Si Si O O Si O O O O O O O O Si O O O Si O O O O Si Si Si Si O Si Si O O O O O Si O O Hf O O Hf O Hf Hf O O O Hf Hf O O Hf O Hf O Hf O O O Hf O Hf O O O O O Hf O O O O O O O O O O O O O O O O Hf O O Hf Hf O O O Hf O O Hf Hf O O O Hf O O Hf Hf O Hf Hf Hf O O Li Li Li La La La O O O La O Li O O", "tags": "1100100101001000111011101110101010011110011010010110010101100001001110102121212121212111222222121111122122221112111121111112112222112222122121221111111111111111", "positions_angstrom": [[10.258, 2.388, 12.249], [4.261, 8.555, 9.686], [0.344, 5.976, 6.002], [9.718, 9.804, 5.19], [4.424, 2.853, 10.42], [4.152, 6.838, 7.689], [7.251, 0.693, 5.075], [7.975, 0.885, 11.681], [0.529, 8.757, 7.309], [9.631, 8.795, 10.982], [0.458, 9.596, 8.681], [3.5, 6.407, 6.262], [5.434, 5.745, 11.643], [6.832, 5.11, 6.552], [0.654, 3.058, 7.734], [5.507, 4.121, 6.42], [6.927, 10.435, 9.565], [1.2, 6.579, 11.727], [7.957, 5.657, 8.943], [6.113, 8.684, 7.694], [1.154, 2.899, 10.157], [5.283, 3.87, 9.526], [7.865, 4.824, 10.334], [4.323, 5.068, 5.805], [2.402, 6.995, 10.739], [2.86, 8.586, 10.58], [1.019, 4.968, 11.683], [5.189, 3.599, 7.928], [0.388, 2.075, 9.007], [5.562, 2.706, 5.548], [7.122, 5.641, 11.548], [8.28, 10.356, 7.278], [5.53, 2.235, 12.869], [6.818, 10.139, 7.961], [4.544, 0.043, 5.158], [5.084, 7.436, 14.179], [0.23, 3.657, 11.284], [8.058, 8.73, 11.412], [9.594, 9.135, 9.402], [5.759, 1.071, 5.712], [3.595, 9.379, 7.309], [5.14, 7.049, 12.52], [6.881, 3.556, 9.931], [9.48, 6.137, 6.932], [4.166, 6.364, 14.985], [8.721, 3.647, 7.282], [3.735, 7.748, 5.3], [1.711, 9.223, 9.593], [0.486, 8.895, 5.675], [9.504, 1.674, 9.871], [9.299, 4.262, 10.738], [1.92, 6.02, 6.48], [4.563, 8.34, 8.113], [10.268, 10.172, 11.65], [1.916, 9.595, 5.23], [5.056, 5.411, 10.064], [0.292, 7.362, 5.106], [7.062, 10.045, 11.193], [4.321, 2.917, 12.088], [8.717, 0.44, 5.806], [3.476, 9.358, 5.68], [0.119, 4.393, 5.523], [10.071, 3.192, 6.517], [9.569, 1.13, 11.472], [9.642, 1.796, 5.805], [0.574, 0.648, 8.305], [5.81, 9.927, 12.074], [2.812, 9.296, 11.975], [4.763, 4.528, 12.463], [8.234, 5.179, 7.419], [0.758, 0.457, 14.455], [5.866, 0.78, 7.308], [7.575, 5.936, 21.236], [7.888, 3.561, 17.928], [5.826, 7.05, 20.945], [8.206, 8.075, 15.859], [7.573, 4.563, 22.708], [6.009, 4.472, 18.625], [2.327, 3.272, 22.336], [9.184, 7.074, 14.323], [4.077, 4.564, 22.706], [7.568, 0.465, 19.09], [9.326, 8.523, 22.332], [4.073, 1.407, 17.235], [2.328, 9.778, 20.749], [7.753, 8.666, 17.893], [9.312, 4.853, 18.509], [2.159, 5.494, 17.07], [4.074, 5.936, 21.233], [4.075, 9.813, 22.708], [11.076, 0.69, 21.232], [11.076, 4.566, 22.708], [4.076, 2.122, 22.762], [7.576, 7.372, 22.76], [2.214, 9.779, 18.656], [2.327, 4.527, 20.752], [0.776, 7.279, 17.58], [11.067, 5.882, 19.149], [0.424, 4.205, 14.509], [2.73, 2.728, 17.77], [7.972, 9.726, 14.952], [9.324, 4.528, 20.753], [9.326, 3.272, 22.335], [1.461, 7.464, 15.689], [11.076, 2.124, 22.76], [4.075, 7.372, 22.758], [5.826, 1.801, 20.945], [11.076, 7.375, 22.76], [10.738, 3.49, 18.362], [5.551, 5.181, 16.844], [5.884, 0.242, 16.943], [9.324, 9.777, 20.748], [9.281, 0.928, 17.141], [11.133, 0.561, 19.103], [5.576, 2.591, 18.091], [4.106, 0.174, 19.05], [9.325, 7.052, 20.944], [7.544, 5.751, 19.149], [2.676, 7.941, 18.006], [7.436, 1.726, 17.28], [4.09, 5.439, 18.983], [7.089, 2.281, 15.407], [2.054, 4.315, 18.645], [7.575, 0.687, 21.235], [4.519, 8.918, 14.449], [2.561, 10.597, 16.847], [11.075, 9.816, 22.701], [2.327, 8.523, 22.332], [5.825, 9.774, 20.751], [2.327, 1.804, 20.945], [9.395, 9.864, 18.48], [0.288, 6.086, 14.83], [5.827, 4.525, 20.75], [7.576, 2.122, 22.761], [7.576, 9.814, 22.707], [5.826, 8.52, 22.334], [9.698, 6.03, 16.834], [9.325, 1.803, 20.944], [4.075, 0.687, 21.236], [3.982, 6.556, 17.092], [2.325, 7.052, 20.943], [6.004, 9.506, 18.559], [11.075, 5.938, 21.236], [5.827, 3.271, 22.334], [10.953, 8.616, 19.005], [9.97, 8.81, 16.703], [7.814, 7.252, 13.03], [9.718, 10.513, 15.471], [7.56, 1.812, 9.882], [1.732, 2.4, 14.634], [5.995, 0.343, 14.261], [5.623, 3.916, 14.879], [10.317, 7.381, 11.264], [2.863, 2.658, 12.622], [5.208, 7.976, 17.688], [2.104, 9.174, 14.222], [6.615, 7.246, 14.665], [10.881, 1.803, 17.812], [1.382, 6.938, 13.257], [4.192, 2.114, 15.356]]}, "run_times": ["melt and quench of 2 cells with the learned potential PET-MAD, 64 runs (160 atoms): 3,018 to 5,734 s each on 4 vCPUs (AMD EPYC, Intel Xeon).", "r²SCAN relaxation, 128 runs (160 atoms): 147 to 932 s each on 16 vCPUs (AMD EPYC, Intel Xeon).", "HSE06 single point, 4 runs (160 atoms): 391 to 880 s each on 16 vCPUs (AMD EPYC, Intel Xeon)."]}